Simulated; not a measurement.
{"formula": "Sr3Ga4Al2", "space_group": "C2/m", "property": "plasma frequency and Fermi velocity", "method": {"name": "r²SCAN", "program": "The DFT code and BoltzTraP2 26.3.1", "known_error": "In our tests on 28 metals, its plasma frequencies missed the measured ones by 13% in the median and were mostly too high, most of all in the magnets Fe and FeSn, at 1.7 and 2.6 times the measured."}, "notes": ["BoltzTraP2 interpolated the bands from 1990 irreducible k-points. The sums over the Fermi surface are at 300 K, without spin–orbit coupling. The plasma frequency is Drude's, unscreened. All electrons are taken to have one mean free path λ, which isn't calculated. Correlations that make electrons heavier are left out."], "caution": "The crystal's structure or ground state is in some doubt; see the notes after the results.", "values": {"plasma_frequency_eV": 2.73, "rms_fermi_velocity_1e5_m_per_s": 4.42, "resistivity_times_mean_free_path_1e-16_ohm_m2": 30.8, "lowest_plasma_frequency_eV": 1.98, "highest_plasma_frequency_eV": 3.42, "resistivity_times_mean_free_path_along_best_axis_1e-16_ohm_m2": 19.9, "resistivity_times_mean_free_path_along_worst_axis_1e-16_ohm_m2": 53.6}, "structure": {"cell": {"a": 11.472, "b": 4.528, "c": 8.971, "beta": 105.56}, "sites": [["Sr", "2a", 0, 0, 0], ["Sr", "4i", 0.3736, 0, 0.3124], ["Ga", "4i", 0.1031, 0, 0.4308], ["Ga", "4i", 0.2746, 0, 0.9409], ["Al", "4i", 0.3277, 0, 0.6711]], "relaxed_in": "r²SCAN", "starting_structure": "a calculated one from the Alexandria database"}, "ground_state": {"method": "r²SCAN", "program": "dft", "energy_above_hull_meV_per_atom": 39, "magnetic_order": "none"}, "notes_on_the_results": {"notes": ["The plasma frequency is 3.42 eV along b, 2.59 at 8° from [10−1] and 1.98 at 23° from [101], with a root mean square of 2.73. On their own k-mesh, these sums have 0.36 states per eV and atom at the Fermi level.", "The resistivity times λ is 19.9 × 10⁻¹⁶ Ω m² along b, 35.3 at 20° from a and 53.6 at 20° from the normal to the ab plane, with a harmonic mean of 30.8.", "The remaining notes are on the crystal's structure and ground state.", "Another structure of this formula, one from Alexandria in space group P-6m2, lies 26 meV per atom below the crystal."]}, "run_times": {"this_property": ["r²SCAN single point with band energies, 7 runs (9 atoms, 240 k-points): from 7 s (bands at 112 k-points) to 25 s (bands at 1,990 k-points) on 16 vCPUs (AMD EPYC), summing to 1.8 min.", "BoltzTraP2, band interpolation and Boltzmann transport, 4 runs (9 atoms, 5 bands): from 3 s (112 irreducible k-points) to 18 s (1,990 irreducible k-points) on 4 vCPUs (AMD EPYC), summing to 31 s.", "Together these used 30 vCPU-minutes."]}}